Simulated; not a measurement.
{"formula": "C10H20I2Si2", "space_group": "P-1", "property": "spin–orbit splittings at the band edges", "method": {"name": "r²SCAN with spin–orbit coupling", "program": "dft", "known_error": "In our tests on 11 semiconductors with no atom heavier than tellurium, r²SCAN's split-off energies were typically 5% under the measured ones (in Carrier and Wei, arXiv:cond-mat/0403409), while its gaps are usually too narrow, and its spin splittings have had only one test against measurement (Sakano et al., arXiv:1205.3005)."}, "notes": ["The bands, and so the gap, were made self-consistent with spin–orbit coupling, with no atom moved.", "The crystal has an inversion, which with time reversal keeps every level twofold, so no band's spins are split.", "Coordinates of k are in the reciprocal axes of the conventional cell.", "The remaining notes are on the crystal's structure and ground state.", "In a crystal of molecules, the gap in r²SCAN+rVV10 was typically 35 to 45% narrower than by G₀W₀ in our tests."], "structure": {"cell": {"a": 6.25, "b": 11.264, "c": 11.465, "alpha": 102.39, "beta": 90.62, "gamma": 91.29}, "sites": [["Si", "2i", 0.036, 0.1329, 0.3092], ["Si", "2i", 0.2551, 0.632, 0.2745], ["C", "2i", 0.0156, 0.9833, 0.9367], ["C", "2i", 0.04, 0.3823, 0.7048], ["C", "2i", 0.107, 0.0907, 0.147], ["C", "2i", 0.0977, 0.7168, 0.6598], ["C", "2i", 0.1533, 0.9891, 0.6637], ["C", "2i", 0.28, 0.1459, 0.407], ["C", "2i", 0.3161, 0.5906, 0.1115], ["C", "2i", 0.3501, 0.793, 0.33], ["C", "2i", 0.3979, 0.5254, 0.3512], ["C", "2i", 0.4709, 0.5162, 0.0616], ["H", "2i", -0.012, 0.6436, 0.6715], ["H", "2i", 0.0758, 0.3704, 0.6099], ["H", "2i", 0.0999, 0.4724, 0.7504], ["H", "2i", 0.084, 0.079, 0.69], ["H", "2i", 0.1284, 0.3153, 0.7408], ["H", "2i", 0.1582, 0.0227, 0.9044], ["H", "2i", 0.1516, 0.6957, 0.5673], ["H", "2i", 0.1931, 0.9748, 0.5692], ["H", "2i", 0.2329, 0.1702, 0.5005], ["H", "2i", 0.2373, 0.7171, 0.718], ["H", "2i", 0.303, 0.9899, 0.7141], ["H", "2i", 0.2766, 0.852, 0.2773], ["H", "2i", 0.3112, 0.8267, 0.4238], ["H", "2i", 0.3667, 0.0611, 0.3946], ["H", "2i", 0.3453, 0.5368, 0.4435], ["H", "2i", 0.3908, 0.217, 0.391], ["H", "2i", 0.3658, 0.4308, 0.3062], ["H", "2i", 0.4292, 0.4585, 0.6465], ["H", "2i", 0.4365, 0.5252, 0.8772], ["H", "2i", 0.4766, 0.1986, 0.6781], ["I", "2i", 0.1179, 0.6786, 0.0063], ["I", "2i", 0.3911, 0.1741, 0.0975]], "relaxed_in": "r²SCAN+rVV10", "starting_structure": "a measured one from the Crystallography Open Database"}, "values": {"r²SCAN_gap_without_the_coupling_eV": 2.7, "r²SCAN_gap_with_the_coupling_eV": 2.66, "valence_top_at": "near k = (0.5, −0.5, 0.42)", "conduction_bottom_at": "zone-boundary point k = (0.5, 0, 0)", "valence_spin_splitting_meV": 0, "valence_spin_splitting_coefficient_α_eV_Å": 0, "conduction_spin_splitting_meV": 0, "conduction_spin_splitting_coefficient_α_eV_Å": 0}, "ground_state": {"method": "r²SCAN+rVV10", "program": "dft", "energy_above_hull_meV_per_atom": 131, "magnetic_order": "none"}, "notes_on_the_results": {"notes": ["Without the coupling, neither edge is a threefold level that lies clear of the other bands, so no split-off energy is given.", "The remaining notes are on the crystal's structure and ground state.", "Its volume ends 5% smaller than in the measured structure from which it began. The calculation leaves out thermal and zero-point expansion."]}, "run_times": {"this_property": ["r²SCAN single point, 2 runs (68 atoms): 16 s (12 k-points) and 24 s (54 k-points) on 16 vCPUs (Intel Xeon).", "r²SCAN single point with band energies, 3 runs (68 atoms, 12 k-points): from 21 s (bands at 15 k-points) to 38 s (bands at 86 k-points) on 16 vCPUs (Intel Xeon), summing to 92 s.", "r²SCAN+SOC single point with band energies (68 atoms, 12 k-points, with a search for the band edges over many further k-points): 36 s on 16 vCPUs (Intel Xeon).", "Together these used 45 vCPU-minutes."]}}